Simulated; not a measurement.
{"material": "amorphous Ta₀.₉Zr₀.₁O₁.₄₉N₀.₆₄ on GaN", "family": "amorphous insulators on GaN and silicon carbide", "design": {"channel": "GaN", "host": "Ta", "guest": "Zr", "share": 0.1, "nitrogen": 0.3}, "what": "band alignment of amorphous Ta₀.₉Zr₀.₁O₁.₄₉N₀.₆₄ on GaN(0001)", "method": "The line-up is the mean of 10 stacks in r²SCAN, and the insulator's edges are the median of 6 vibrating cells in dielectric-dependent PBE0. All were quenched with the learned potential PET-MAD. The channel's edges are HSE06's, with spin–orbit coupling. The code is our DFT code, but for the channel's lattice and spin–orbit shift and the permittivity, which are VASP's. The interfaces are abrupt, with no interlayer. A stack has a gap if r²SCAN gives it over 0.3 eV at its one k-point. The others are averaged in, and the barriers are unsound if they are the majority. The optical permittivity is from r²SCAN in VASP.", "check_against_measurements": {"summary": "Barriers for holes were compared with 18 photoemission values from three groups, mostly of simple oxides on GaN. A change of insulator within one group's values was 0.63 eV off, against 1.03 eV for predicting no change, but among the metal oxides alone it was hardly better than predicting no change. Barriers for electrons failed the same check (1.6 eV off, no better than no change), and oxynitrides, the interface's own dipole and the other properties are unchecked.", "properties": {"barrier for holes": {"bar": "missed, with an error in a change of 0.63 eV, where 0.5 was allowed and predicting no change gives 1.03", "least_change_taken_as_resolved": "0.65 eV"}}, "failed": {"barrier for electrons": "an error in a change of 1.63 eV, against a bar of 0.50 and 1.60 for predicting no change"}}, "known_limit": "Against 12 measured cases on GaN and SiC, ten of this method's conduction edges were within about 0.8 eV, as often high as low. MgO's was about 3 eV too low, and that of an oxide of Al and Ti 1.5 eV too high. So a change in the barrier for electrons between insulators was no better than predicting none.", "caveats": ["By our own rule, a cell is partly crystallised if its cations' strongest Bragg peak is over half a perfect crystal's. Glassy ones have 0.15 to 0.4 of it, and some lie between.", "The hybrid's gaps of these glasses can miss those of real films by about 2 eV either way. Silica's is 9.9 eV against a measured 8.9 (Afanas'ev and Stesmans, 2000), and MgO's barriers on GaN are 2.3 eV for holes and 0.1 for electrons, against a measured 1.2 and 2.8 (Supardan and colleagues, 2019)."], "against_photoemission": "This very pair wasn't compared. In the check's Ta₂O₅ on GaN, the insulator's conduction edge over the channel's valence edge is 0.78 eV above one group's measured value, and the barrier for holes is 0.44 eV above one group's measured value. Nitrogen moves the valence edge, and this design may miss by another amount.", "percent_of_stacks_with_a_gap": 100.0, "channel_gap_ev": 3.154, "values": {"electron_barrier_ev": 0.576, "hole_barrier_ev": 0.099, "insulator_gap_ev": 3.829, "density_g_cm3": 7.667, "optical_permittivity": 5.262}, "standard_errors_of_sampling": {"electron_barrier_ev": 0.138, "hole_barrier_ev": 0.091, "insulator_gap_ev": 0.117, "density_g_cm3": 0.044, "optical_permittivity": 0.056}, "partly_crystallised_but_counted_with_the_rest": {"stacks": "0 of 10", "cells_of_the_glass": "0 of 6"}, "definitions": "The barrier for holes is the channel's valence edge less the insulator's, and that for electrons is the insulator's conduction edge less the channel's. By our own rule, the glass's valence edge passes over one filled level for every 20 anions, which in oxides usually puts it 0.2 to 0.7 eV under the highest, and with nitrogen can put it further. Its conduction edge passes over up to as many empty levels that are spread over fewer than ten atoms.", "run_times": ["r²SCAN and HSE06 on the channel's crystal in our DFT code (4 atoms): 11 s on 16 vCPUs (Intel Xeon).", "melt, quench and vibrations of the glass with PET-MAD, 6 runs (97 atoms): 1,882 to 1,998 s each on 4 vCPUs (AMD EPYC).", "r²SCAN relaxation of the glass in our DFT code, 6 runs (97 atoms): 167 to 480 s each on 16 vCPUs (AMD EPYC).", "levels of the glass in our DFT code, once with HSE06 and twice with dielectric-dependent PBE0, 6 runs (97 atoms): 187 to 452 s each on 16 vCPUs (AMD EPYC, Intel Xeon).", "melt and quench of the insulator on the channel with PET-MAD, 10 runs (276 atoms): 668 to 2,057 s each on 16 vCPUs (AMD EPYC, Intel Xeon).", "r²SCAN relaxation of the stack in our DFT code, 10 runs (366 atoms): 450 to 1,135 s each on 16 vCPUs (AMD EPYC, Intel Xeon)."]}